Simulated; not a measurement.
{"formula": "Na5YMo4O16", "space_group": "I4_1/a", "property": "orbital make-up of the electronic states", "method": {"name": "r²SCAN, with Löwdin's projections of the states", "program": "our DFT code", "known_error": "In our tests on 61 crystals, our DFT code and VASP agreed within 0.05 eV on a centre and 1 point on a share nine times in ten, but another choice of orbitals often changes a share by 10 to 60% of itself, and typically moves a centre by 0.1 eV, or by 0.3 for an early metal's d and 0.7 for a metal's p."}, "notes": ["Our DFT code projects the states on free atoms' orbitals, made orthogonal by Löwdin's method, and our own script averages over energy, so counts and shares are approximate.", "A shell's centre is the mean energy of the middle 80% of its filled states, over all its element's atoms, and its marks are the means around their 10% and 90% points. Its count includes its share of the bonds, so a formally empty shell has one too.", "What a shell has below the lowest energy that is counted, as in the 2s bands of N, O and F, is left out, so its count can be short.", "Energies are from the valence-band top, and states are counted down to −12 eV. A shell may have gaps between its marks, so its centre is a mean and needn't be a level. Weight in a distant band can pull a mark far out, and the centre too.", "The shares of the highest filled and the lowest empty state are means over any states that are degenerate with them. Those within 0.3 eV can differ, since a flatter band nearby can outweigh that state.", "The rest of the states lies in shells that aren't named, such as most elements' outer s, or in no orbital, as between the atoms. Most metals' empty p shells aren't projected on, so their neighbours' counts and shares take in part of that weight.", "The d shell of Y is wide enough to take in part of the neighbours' states, so its weight in the filled states can be too high.", "The remaining notes are on the crystal's structure and ground state.", "In a wide-gap oxide of Ti, V, Nb, Ta, Mo or W, the gap in r²SCAN is typically 0 to 15% below the measured edge of absorption, by our tests."], "structure": {"origin_choice": 2, "cell": {"a": 11.382, "c": 11.332}, "sites": [["Na", "4a", 0, 0.25, 0.125], ["Na", "16f", 0.1207, 0.0458, 0.8435], ["Y", "4b", 0, 0.25, 0.625], ["Mo", "16f", 0.0935, 0.0681, 0.3626], ["O", "16f", 0.0303, 0.398, 0.275], ["O", "16f", 0.0611, 0.3628, 0.7892], ["O", "16f", 0.0827, 0.4295, 0.5613], ["O", "16f", 0.1803, 0.4656, 0.9805]], "relaxed_in": "r²SCAN", "starting_structure": "a measured one from the Crystallography Open Database"}, "values": {"filled_shells": {"Y 4d": {"electrons_per_atom": 1.1, "centre_eV": -2.76, "lower_mark_eV": -4.2, "upper_mark_eV": -0.9}, "Mo 4d": {"electrons_per_atom": 3.4, "centre_eV": -3.58, "lower_mark_eV": -4.2, "upper_mark_eV": -2.7}, "O 2p": {"electrons_per_atom": 4.8, "centre_eV": -1.84, "lower_mark_eV": -3.9, "upper_mark_eV": -0.4}}, "shares_within_0.3_eV_of_the_valence_band_top_percent": {"O 2p": 97, "Mo 4d": 1, "the rest": 2}, "shares_within_0.3_eV_of_the_conduction_band_bottom_percent": {"Mo 4d": 56, "O 2p": 33, "Y 4d": 3, "the rest": 8}, "shares_of_the_highest_filled_state_percent": {"O 2p": 98, "the rest": 2}, "shares_of_the_lowest_empty_state_percent": {"Mo 4d": 56, "O 2p": 29, "Y 4d": 3, "the rest": 12}}, "ground_state": {"method": "r²SCAN", "program": "our DFT code", "energy_above_hull_meV_per_atom": 0, "magnetic_order": "none"}, "run_times": {"this_property": ["Our DFT code, r²SCAN single point with density of states (52 atoms, 3×3×3 k-mesh, 7×7×7 k-mesh for the density of states): 2.3 min on 16 vCPUs (Intel Xeon)."]}}